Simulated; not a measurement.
{"formula": "GdAlO3", "space_group": "Pnma", "property": "a calculation that gave no result", "of": {"calculation": "a search for hops corrected by DFT", "settings": {"ion": "O", "by": "vacancy", "directions": 1}}, "method": {"name": "a search for hops corrected by DFT, for the crystal as relaxed in r²SCAN", "program": "UPET 0.3.1, and the DFT code"}, "notes": ["The remaining notes are on the crystal's structure and ground state.", "The gap in r²SCAN is typically 20 to 30% too narrow, by our tests.", "r²SCAN can choose the wrong magnetic order, or give one to a crystal that really has none."], "structure": {"cell": {"a": 5.307, "b": 7.444, "c": 5.247}, "sites": [["Gd", "4c", 0.0396, 0.25, 0.4911], ["Al", "4a", 0, 0, 0], ["O", "4c", 0.4849, 0.25, 0.5742], ["O", "8d", 0.2147, 0.5395, 0.7152]], "relaxed_in": "r²SCAN", "starting_structure": "a measured one from the Crystallography Open Database"}, "ground_state": {"method": "r²SCAN", "program": "dft", "energy_above_hull_meV_per_atom": 0, "magnetic_order": "antiferromagnetic"}, "notes_on_the_results": {"notes": ["No barrier is given for O by vacancies, since DFT didn't settle the saddle in 10 steps from the learned potential's structure. The search ran in the learned potential PET-OMat, in a supercell of 80 atoms that repeats every 10.5 Å, with the crystal's lattice held. The vacancy is made by removing O²⁻, against a uniform background charge. As the potential relaxes it in this supercell, without DFT, the vacancy is lowest at O2. It is 0.02 eV higher at O1. In r²SCAN, O1 is the lowest, and O2 is as low. Energies are counted from the vacancy's lowest form, and the potential's values, in the same supercell, are in brackets. Those values and all of the potential's other figures below come from structures that the potential relaxed and DFT didn't. The vacancy's hops calculated in r²SCAN are one from O2 to O2, of 2.68 Å in the ac plane, with its saddle at 0.59 eV (1.06); one from O2 to O2, of 2.71 Å, at 0.61 eV (1.08); one from O2 to O1, of 2.67 Å, at 0.64 eV (1.13); one from O2 to O1, of 2.69 Å along ⟨221⟩, at 0.77 eV (1.13). DFT's steps broke off before they had settled the saddle at 0.77 eV, so that energy is only the last step's, and is no result. The potential's own energies, on structures that it relaxed and DFT didn't, give 1.06 eV in this supercell. Taken as they stand, DFT's give a path along a at 0.59 eV. That figure comes from a run that broke down, so it is no result. The potential's own figures are also in doubt, since the top of a hop that may decide the barrier changes from 1.06 to 0.73 eV between supercells of 80 and 320 atoms. Within one search, any second potential only recalculates the energies, with no atom moved, and its figures aren't given here."]}, "run_times": {"this_calculation": ["The learned potential PET-OMat, relaxations and nudged elastic bands for a vacancy's hops, then single points of the smaller cell in MACE-MPA-0 (79 atoms, at least 8 paths, minima and saddles relaxed again with 319 atoms): 3.1 min on 16 vCPUs (AMD EPYC).", "The learned potential PET-OMat, finite-difference Hessian to precondition DFT's steps, 6 runs (79 atoms): 47 to 75 s each on 4 vCPUs (AMD EPYC), summing to 6.3 min.", "r²SCAN single point, 23 runs (79 atoms, 1 k-point, spin-polarised, charged cell): 35 to 50 s each on 4 vCPUs (AMD EPYC), summing to 17 min.", "Together these used 2.4 vCPU-hours."]}}